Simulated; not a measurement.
{"formula": "Lu2Fe3Si5", "space_group": "P4/mnc", "property": "orbital make-up of the electronic states", "method": {"name": "r²SCAN, with Löwdin's projections of the states", "program": "our DFT code", "known_error": "In our tests on 61 crystals, our DFT code and VASP agreed within 0.05 eV on a centre and 1 point on a share nine times in ten, but another choice of orbitals often changes a share by 10 to 60% of itself, and typically moves a centre by 0.1 eV, or by 0.3 for an early metal's d and 0.7 for a metal's p."}, "notes": ["Our DFT code projects the states on free atoms' orbitals, made orthogonal by Löwdin's method, and our own script averages over energy, so counts and shares are approximate.", "A shell's centre is the mean energy of the middle 80% of its filled states, over all its element's atoms, and its marks are the means around their 10% and 90% points. Its count includes its share of the bonds, so a formally empty shell has one too.", "Energies are from the Fermi level, and states are counted down to −12 eV, or −17 for Lu 5d and Si 3p. A shell may have gaps between its marks, so its centre is a mean and needn't be a level. Weight in a distant band can pull a mark far out, and the centre too.", "Densities of states are of both spins, and are converged to about 5%, except beside narrow peaks and in dips. Those at the Fermi level are averaged over about 0.1 eV, so beside a steep edge they take in its tail.", "The rest of the states lies in shells that aren't named, such as most elements' outer s, or in no orbital, as between the atoms. Most metals' empty p shells aren't projected on, so their neighbours' counts and shares take in part of that weight.", "The d shell of Lu is wide enough to take in part of the neighbours' states, so its weight in the filled states and at the Fermi level can be too high.", "r²SCAN puts Lu's filled 4f levels too high, so their centre is too shallow.", "These states are calculated without spin–orbit coupling, which would split Lu 4f.", "The remaining notes are on the crystal's structure and ground state.", "r²SCAN can give a metal moments that are too large, or that the real one lacks, and can choose the wrong order."], "values": {"filled_shells": {"Lu 5d": {"electrons_per_atom": 2.6, "centre_eV": -3.4, "lower_mark_eV": -8.7, "upper_mark_eV": -0.7}, "Lu 4f": {"electrons_per_atom": 14.0, "centre_eV": -4.62, "lower_mark_eV": -4.7, "upper_mark_eV": -4.5}, "Fe 3d": {"electrons_per_atom": 7.1, "centre_eV": -1.91, "lower_mark_eV": -4.2, "upper_mark_eV": -0.6}, "Si 3p": {"electrons_per_atom": 2.8, "centre_eV": -4.22, "lower_mark_eV": -8.6, "upper_mark_eV": -1.5}}, "states_at_the_fermi_level_per_eV_per_atom": 0.32, "mean_states_per_eV_per_atom_in_ranges_from_the_fermi_level": {"−1.5 to 0 eV": 0.81, "−0.3 to 0 eV": 0.43, "0 to 0.3 eV": 0.29, "0 to 1.5 eV": 0.42}, "shares_at_the_fermi_level_percent": {"Fe 3d": 61, "Si 3p": 17, "Lu 5d": 16, "the rest": 6}, "states_at_the_fermi_level_per_eV_per_atom_of_its_element": {"Lu 5d": 0.27, "Lu 4f": 0.004, "Fe 3d": 0.66, "Si 3p": 0.11}}, "structure": {"cell": {"a": 10.203, "c": 5.36}, "sites": [["Lu", "8h", 0.0689, 0.2371, 0], ["Fe", "4d", 0, 0.5, 0.25], ["Fe", "8h", 0.3558, 0.6235, 0], ["Si", "4e", 0, 0, 0.2614], ["Si", "8g", 0.178, 0.678, 0.25], ["Si", "8h", 0.1802, 0.477, 0]], "relaxed_in": "r²SCAN", "starting_structure": "a calculated one from the Materials Project"}, "ground_state": {"method": "r²SCAN", "program": "our DFT code", "energy_above_hull_meV_per_atom": 0, "magnetic_order": "antiferromagnetic"}, "notes_on_the_results": {"notes": ["Within 1.5 eV of the Fermi level the density of states, per eV and atom and averaged over about 0.1 eV, is highest (1.25) at −1.45 eV. Within 1.5 eV of the Fermi level it is lowest (0.25) at +0.60 eV."]}, "run_times": {"this_property": ["Our DFT code, r²SCAN single point with density of states (40 atoms, 112 k-points, 588-point k-mesh for the density of states, spin-polarised): 25 min on 16 vCPUs (Intel Xeon)."]}}